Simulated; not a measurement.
{"formula": "CsRb2Sn2F7", "space_group": "C2/m", "property": "refractive index and optical absorption", "method": {"name": "r²SCAN by independent particles, moved to HSE06's gap, without excitons, local fields, phonons or spin–orbit coupling", "program": "dft", "known_error": "In our tests on 54 crystals with direct gaps over 1.2 eV, it missed the refractive index measured below the gap by 3% on average, while Abbe numbers were about a quarter too high, and absorption near the edge was often only half the measured."}, "notes": ["The onsets rest on HSE06's gap, which is too narrow in such halides, and leave out excitons, which lower a real edge and so take back part of that error. In our tests on five, that gap lay from 1.5 eV under the measured edge of absorption to 0.3 above it.", "Coordinates of k are in the reciprocal axes of the conventional cell.", "The remaining notes are on the crystal's structure and ground state.", "The gap of a halide in r²SCAN is typically 25 to 35% too narrow, by our tests."], "structure": {"cell": {"a": 6.766, "b": 7.392, "c": 11.339, "beta": 104.57}, "sites": [["Cs", "2a", 0, 0, 0], ["Rb", "4i", 0.1364, 0, 0.3562], ["Sn", "4i", 0.4288, 0, 0.7906], ["F", "2b", 0, 0.5, 0], ["F", "4i", 0.2445, 0, 0.6003], ["F", "8j", 0.2177, 0.1911, 0.8096]], "relaxed_in": "r²SCAN", "starting_structure": "a calculated one from the Alexandria database"}, "values": {"refractive_index_at_long_wavelengths": 1.6, "electronic_permittivity": 2.55, "refractive_index_at_589_nm": 1.63, "refractive_index_at_589_nm_by_polarisation": {"along a": 1.6, "along b": 1.64, "perpendicular to the ab plane": 1.65}, "birefringence_at_long_wavelengths": 0.04, "birefringence_at_589_nm": 0.049, "abbe_number": 25, "onset_of_direct_absorption_at_1_per_μm_eV": 4.46, "onset_above_band_gap_eV": 0.27, "onset_of_direct_absorption_at_10_per_μm_eV": 5.0, "direct_absorption_at_589_nm_per_μm": 0, "efficiency_of_an_ideal_solar_cell_0.5_μm_thick_by_direct_absorption_percent": 0.0}, "ground_state": {"method": "r²SCAN", "program": "dft", "energy_above_hull_meV_per_atom": 57, "magnetic_order": "none"}, "notes_on_the_results": {"notes": ["Every transition is moved up by 0.65 eV, which makes the least direct gap 4.46 eV, as in HSE06. The band gap in HSE06 is 4.18 eV, and without phonons nothing is absorbed between the two.", "The transition across r²SCAN's least direct gap, at the zone-boundary point k = (0, 1, 0), is allowed: its Kane energy 2|p|²/m is 1.66 eV, as a mean over polarisations.", "Some polarisation reaches 1 per μm at 4.46 eV, and at 4.98 eV all of them do, a spread of 0.52 eV. The first polarisation lies along b and the last at 50° from a, 90° apart.", "Up to 11 eV, the mean ε₂, smoothed by 0.1 eV, has peaks of 3.0 at 5.4 eV and 1.5 at 9.4 eV."]}, "run_times": {"this_property": ["HSE06 single point with band energies (12 atoms, 30 k-points, bands at 5 k-points): 24 s on 16 vCPUs (Intel Xeon).", "r²SCAN single point with independent-particle optics (12 atoms, 64 k-points, 104 bands, k·p interpolation between the k-points): 76 s on 4 vCPUs (Intel Xeon).", "r²SCAN single point with independent-particle optics (12 atoms, 64 k-points, 1 k-point for the optics, 27 empty bands): 30 s on 4 vCPUs (Intel Xeon).", "Together these used 13 vCPU-minutes."]}}